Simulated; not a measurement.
{"material": "amorphous Al₀.₇Ti₀.₃O₁.₂N₀.₃ on GaN", "family": "amorphous insulators on GaN and silicon carbide", "design": {"channel": "GaN", "host": "Al", "guest": "Ti", "share": 0.3, "nitrogen": 0.2}, "what": "one cell of amorphous Al₀.₇Ti₀.₃O₁.₂N₀.₃", "formula": "Al35Ti15N15O60", "method": "Quenched from the melt with the learned potential PET-MAD, which also gave the vibrations, and relaxed with its cell in r²SCAN (our DFT code). The gap with vibrations is from one snapshot, so its difference from the gap at rest is noisy. A gap is at Γ. It passes over one filled level for every 20 anions, and up to as many empty ones that are spread over fewer than ten atoms. The optical permittivity is from r²SCAN in VASP.", "check_against_measurements": {"summary": "Barriers for holes were compared with 18 photoemission values from three groups, mostly of simple oxides on GaN. A change of insulator within one group's values was 0.63 eV off, against 1.03 eV for predicting no change, but among the metal oxides alone it was hardly better than predicting no change. Barriers for electrons failed the same check (1.6 eV off, no better than no change), and oxynitrides, the interface's own dipole and the other properties are unchecked.", "properties": {"barrier for holes": {"bar": "missed, with an error in a change of 0.63 eV, where 0.5 was allowed and predicting no change gives 1.03", "least_change_taken_as_resolved": "0.65 eV"}}, "failed": {"barrier for electrons": "an error in a change of 1.63 eV, against a bar of 0.50 and 1.60 for predicting no change"}}, "known_limit": "Against 12 measured cases on GaN and SiC, ten of this method's conduction edges were within about 0.8 eV, as often high as low. MgO's was about 3 eV too low, and that of an oxide of Al and Ti 1.5 eV too high. So a change in the barrier for electrons between insulators was no better than predicting none.", "caveats": ["By our own rule, a cell is partly crystallised if its cations' strongest Bragg peak is over half a perfect crystal's. Glassy ones have 0.15 to 0.4 of it, and some lie between.", "The hybrid's gaps of these glasses can miss those of real films by about 2 eV either way. Silica's is 9.9 eV against a measured 8.9 (Afanas'ev and Stesmans, 2000), and MgO's barriers on GaN are 2.3 eV for holes and 0.1 for electrons, against a measured 1.2 and 2.8 (Supardan and colleagues, 2019)."], "quench_ps": 14.1, "partly_crystallised": false, "density_g_cm3": 3.29, "optical_permittivity_zz": 3.977, "gap_ev": {"r2scan": 2.893, "hse06": 3.979, "dielectric_dependent_pbe0": 4.757, "dielectric_dependent_pbe0_with_vibrations": 4.921}, "cations": {"Al": {"anions_around": 4.571, "median_bond_angstrom": 1.844}, "Ti": {"anions_around": 5.533, "median_bond_angstrom": 1.967}}, "largest_force_left_ev_angstrom": 0.031, "structure_from_learned_potential": {"lattice_angstrom": [[11.28, 0.0, 0.0], [0.0, 11.28, 0.0], [0.0, 0.0, 11.28]], "sites_fractional": [["O", 0.5759, 0.9334, 0.0192], ["O", 0.8217, 0.1472, 0.6391], ["O", 0.555, 0.9474, 0.346], ["O", 0.8514, 0.9841, 0.041], ["Al", 0.0494, 0.178, 0.8469], ["Ti", 0.717, 0.8881, 0.098], ["Al", 0.469, 0.5485, 0.9625], ["Al", 0.4274, 0.9254, 0.0797], ["O", 0.174, 0.1687, 0.2707], ["O", 0.2905, 0.9365, 0.3521], ["Ti", 0.9251, 0.9671, 0.2101], ["Ti", 0.5573, 0.0763, 0.4821], ["Ti", 0.3208, 0.6275, 0.4776], ["O", 0.9479, 0.622, 0.9934], ["O", 0.144, 0.6789, 0.1318], ["O", 0.574, 0.1745, 0.6028], ["O", 0.6582, 0.9539, 0.5512], ["Al", 0.0176, 0.7439, 0.0553], ["Al", 0.7412, 0.6854, 0.7142], ["Al", 0.8206, 0.7052, 0.2683], ["O", 0.5912, 0.7179, 0.6783], ["Al", 0.0268, 0.1526, 0.3173], ["Al", 0.5796, 0.9876, 0.8613], ["Al", 0.6954, 0.3112, 0.3958], ["N", 0.0754, 0.8138, 0.5297], ["Al", 0.1013, 0.3635, 0.0273], ["Al", 0.7355, 0.1584, 0.2175], ["Al", 0.8842, 0.7514, 0.5069], ["N", 0.1907, 0.5866, 0.5662], ["O", 0.9925, 0.4181, 0.1388], ["O", 0.41, 0.1433, 0.3979], ["N", 0.1951, 0.8615, 0.7739], ["O", 0.6816, 0.7513, 0.1737], ["Al", 0.3075, 0.6743, 0.1034], ["O", 0.9764, 0.3801, 0.5439], ["Ti", 0.1507, 0.7293, 0.6562], ["O", 0.7292, 0.9747, 0.7965], ["O", 0.5564, 0.5883, 0.2946], ["Al", 0.0975, 0.5213, 0.2017], ["Ti", 0.3398, 0.8018, 0.8294], ["O", 0.775, 0.4375, 0.0102], ["N", 0.7348, 0.7411, 0.4108], ["O", 0.5013, 0.396, 0.6369], ["Al", 0.5905, 0.6679, 0.425], ["Al", 0.0195, 0.9827, 0.5036], ["Al", 0.3096, 0.0397, 0.4719], ["Al", 0.3424, 0.3831, 0.0822], ["O", 0.7513, 0.1936, 0.0467], ["Ti", 0.8745, 0.9236, 0.8847], ["O", 0.3959, 0.3198, 0.2143], ["O", 0.8643, 0.9297, 0.4793], ["O", 0.2028, 0.447, 0.1171], ["O", 0.3685, 0.0511, 0.1613], ["O", 0.0093, 0.2467, 0.9806], ["O", 0.4627, 0.7639, 0.4471], ["O", 0.829, 0.799, 0.6586], ["N", 0.4084, 0.5433, 0.1279], ["O", 0.6776, 0.1554, 0.3798], ["Al", 0.4534, 0.4616, 0.2709], ["O", 0.9577, 0.7259, 0.3558], ["Al", 0.7113, 0.9074, 0.3981], ["Al", 0.4403, 0.173, 0.2435], ["Ti", 0.5899, 0.2345, 0.9989], ["O", 0.0812, 0.514, 0.3487], ["O", 0.0875, 0.4511, 0.8973], ["O", 0.0632, 0.2052, 0.6998], ["O", 0.7134, 0.5482, 0.6331], ["Al", 0.8073, 0.9738, 0.6357], ["O", 0.3518, 0.4759, 0.3994], ["O", 0.1246, 0.9771, 0.0926], ["O", 0.5043, 0.5723, 0.5209], ["N", 0.9209, 0.1383, 0.1984], ["N", 0.4753, 0.3676, 0.9733], ["O", 0.2494, 0.7067, 0.3574], ["Al", 0.4272, 0.8555, 0.3252], ["O", 0.3492, 0.6675, 0.9432], ["N", 0.4996, 0.1271, 0.9128], ["O", 0.2496, 0.2734, 0.0028], ["Al", 0.8376, 0.4242, 0.1553], ["Al", 0.5582, 0.5554, 0.6668], ["O", 0.982, 0.9815, 0.6683], ["O", 0.3475, 0.7406, 0.6515], ["Al", 0.0541, 0.513, 0.497], ["O", 0.9893, 0.1445, 0.4646], ["O", 0.9207, 0.594, 0.5429], ["N", 0.4196, 0.7889, 0.1723], ["O", 0.5772, 0.1772, 0.1665], ["Ti", 0.205, 0.0216, 0.2232], ["Al", 0.8446, 0.4635, 0.5989], ["Al", 0.5393, 0.6671, 0.1592], ["O", 0.0246, 0.8509, 0.9379], ["Ti", 0.1059, 0.7937, 0.3725], ["Al", 0.898, 0.1451, 0.0298], ["Al", 0.7584, 0.4272, 0.854], ["Al", 0.1365, 0.0151, 0.7053], ["O", 0.8834, 0.4191, 0.7544], ["O", 0.8135, 0.5721, 0.1911], ["N", 0.0584, 0.9635, 0.3253], ["Ti", 0.4827, 0.8399, 0.6289], ["Al", 0.1632, 0.9402, 0.9363], ["O", 0.554, 0.3722, 0.3768], ["N", 0.6582, 0.3063, 0.8101], ["Al", 0.4658, 0.4192, 0.4926], ["N", 0.7754, 0.5953, 0.8463], ["N", 0.761, 0.9698, 0.2449], ["O", 0.4253, 0.9829, 0.5565], ["O", 0.0447, 0.6551, 0.7547], ["O", 0.9095, 0.7983, 0.1561], ["Al", 0.9575, 0.2289, 0.5923], ["Ti", 0.4923, 0.3486, 0.7979], ["O", 0.7771, 0.8019, 0.9561], ["O", 0.77, 0.3242, 0.2584], ["O", 0.5964, 0.6242, 0.0156], ["Ti", 0.9761, 0.5455, 0.8447], ["O", 0.7476, 0.3444, 0.5402], ["O", 0.3496, 0.266, 0.7697], ["Al", 0.7001, 0.2428, 0.6608], ["Ti", 0.3246, 0.175, 0.8937], ["Ti", 0.7677, 0.6291, 0.0037], ["O", 0.1799, 0.0364, 0.5548], ["N", 0.1839, 0.0826, 0.8544], ["O", 0.9304, 0.0789, 0.8803], ["O", 0.3141, 0.8988, 0.9742], ["O", 0.4984, 0.5256, 0.8084], ["N", 0.4723, 0.8934, 0.7832]]}, "structure_after_r2scan": {"lattice_angstrom": [[11.065, -0.074, 0.032], [-0.074, 11.359, 0.169], [0.032, 0.169, 11.376]], "sites_fractional": [["O", 0.5781, 0.9343, 0.0187], ["O", 0.8193, 0.1468, 0.6374], ["O", 0.553, 0.9441, 0.3504], ["O", 0.8519, 0.9856, 0.0405], ["Al", 0.051, 0.1841, 0.843], ["Ti", 0.7174, 0.8855, 0.101], ["Al", 0.4687, 0.5515, 0.9636], ["Al", 0.4272, 0.9252, 0.0795], ["O", 0.1769, 0.1693, 0.2659], ["O", 0.2858, 0.9321, 0.3525], ["Ti", 0.9279, 0.9674, 0.2075], ["Ti", 0.5557, 0.0732, 0.4836], ["Ti", 0.3183, 0.6203, 0.4618], ["O", 0.9502, 0.6238, 0.9901], ["O", 0.1425, 0.6729, 0.1287], ["O", 0.5707, 0.1705, 0.6016], ["O", 0.6539, 0.9485, 0.5544], ["Al", 0.0166, 0.7433, 0.0561], ["Al", 0.7414, 0.6808, 0.7104], ["Al", 0.8202, 0.7033, 0.27], ["O", 0.5899, 0.7132, 0.6747], ["Al", 0.0264, 0.1551, 0.3132], ["Al", 0.5817, 0.9901, 0.8632], ["Al", 0.6973, 0.3069, 0.3971], ["N", 0.0775, 0.8192, 0.5307], ["Al", 0.1029, 0.364, 0.0274], ["Al", 0.7385, 0.1572, 0.2171], ["Al", 0.8842, 0.7512, 0.5064], ["N", 0.1933, 0.5938, 0.5621], ["O", 0.9909, 0.4157, 0.1363], ["O", 0.4097, 0.1379, 0.3954], ["N", 0.1949, 0.8701, 0.7731], ["O", 0.6795, 0.751, 0.1808], ["Al", 0.3077, 0.6727, 0.1038], ["O", 0.98, 0.3811, 0.5485], ["Ti", 0.1581, 0.739, 0.6566], ["O", 0.7321, 0.9721, 0.7956], ["O", 0.5537, 0.5871, 0.2981], ["Al", 0.0963, 0.5177, 0.2001], ["Ti", 0.3393, 0.8059, 0.8302], ["O", 0.7716, 0.4403, 0.0103], ["N", 0.7342, 0.7395, 0.4125], ["O", 0.4988, 0.3947, 0.6407], ["Al", 0.5862, 0.667, 0.4254], ["Al", 0.0182, 0.9857, 0.5024], ["Al", 0.3066, 0.035, 0.4682], ["Al", 0.3442, 0.3805, 0.0852], ["O", 0.7524, 0.1962, 0.0417], ["Ti", 0.8759, 0.9271, 0.8864], ["O", 0.3992, 0.3172, 0.2165], ["O", 0.8621, 0.9313, 0.479], ["O", 0.204, 0.4443, 0.1188], ["O", 0.3707, 0.048, 0.162], ["O", 0.0087, 0.2527, 0.9726], ["O", 0.4536, 0.7578, 0.4458], ["O", 0.8291, 0.7956, 0.6543], ["N", 0.4105, 0.5422, 0.1297], ["O", 0.6795, 0.1518, 0.3809], ["Al", 0.4541, 0.4568, 0.2732], ["O", 0.9601, 0.7296, 0.3578], ["Al", 0.7107, 0.9055, 0.3985], ["Al", 0.4405, 0.17, 0.2429], ["Ti", 0.5913, 0.2346, 0.9984], ["O", 0.0807, 0.5096, 0.347], ["O", 0.0973, 0.4575, 0.8985], ["O", 0.0658, 0.197, 0.6936], ["O", 0.7121, 0.543, 0.6373], ["Al", 0.8073, 0.9708, 0.6355], ["O", 0.3481, 0.467, 0.3996], ["O", 0.1216, 0.9767, 0.0933], ["O", 0.4985, 0.5691, 0.5213], ["N", 0.9209, 0.139, 0.1942], ["N", 0.479, 0.3686, 0.9769], ["O", 0.2467, 0.7074, 0.3441], ["Al", 0.4239, 0.8522, 0.3236], ["O", 0.3489, 0.6702, 0.9456], ["N", 0.499, 0.1274, 0.9136], ["O", 0.2491, 0.2705, 0.0096], ["Al", 0.8345, 0.4265, 0.1545], ["Al", 0.5532, 0.554, 0.6665], ["O", 0.9777, 0.9808, 0.667], ["O", 0.3486, 0.7449, 0.6677], ["Al", 0.0556, 0.5149, 0.4948], ["O", 0.9874, 0.148, 0.4596], ["O", 0.9222, 0.5935, 0.5426], ["N", 0.4193, 0.7881, 0.1719], ["O", 0.5793, 0.1746, 0.1666], ["Ti", 0.2034, 0.0228, 0.2214], ["Al", 0.8461, 0.4621, 0.6023], ["Al", 0.5389, 0.6653, 0.1609], ["O", 0.0252, 0.852, 0.9387], ["Ti", 0.1098, 0.7982, 0.3757], ["Al", 0.8997, 0.1466, 0.0266], ["Al", 0.7595, 0.4275, 0.8548], ["Al", 0.1324, 0.0257, 0.7037], ["O", 0.8889, 0.4229, 0.7585], ["O", 0.8162, 0.5726, 0.1924], ["N", 0.0573, 0.9679, 0.3251], ["Ti", 0.487, 0.8421, 0.6334], ["Al", 0.1631, 0.9428, 0.9363], ["O", 0.5546, 0.37, 0.3823], ["N", 0.6582, 0.3064, 0.8099], ["Al", 0.4646, 0.4163, 0.4962], ["N", 0.7769, 0.5956, 0.8445], ["N", 0.7612, 0.9678, 0.244], ["O", 0.4205, 0.9779, 0.5553], ["O", 0.0498, 0.6603, 0.7527], ["O", 0.9105, 0.799, 0.1571], ["Al", 0.9577, 0.2277, 0.5871], ["Ti", 0.4892, 0.3528, 0.8034], ["O", 0.7797, 0.8024, 0.9609], ["O", 0.7696, 0.3228, 0.258], ["O", 0.597, 0.6296, 0.0165], ["Ti", 0.9824, 0.5483, 0.845], ["O", 0.7483, 0.3441, 0.5403], ["O", 0.3427, 0.2731, 0.7788], ["Al", 0.6964, 0.2411, 0.6615], ["Ti", 0.3239, 0.1753, 0.8997], ["Ti", 0.7688, 0.6296, 0.9974], ["O", 0.1765, 0.0394, 0.5516], ["N", 0.1836, 0.0854, 0.8542], ["O", 0.9313, 0.0827, 0.8791], ["O", 0.3157, 0.9035, 0.9726], ["O", 0.4961, 0.526, 0.8103], ["N", 0.4783, 0.8957, 0.7828]]}, "run_times": ["r²SCAN and HSE06 on the channel's crystal in our DFT code (4 atoms): 11 s on 16 vCPUs (Intel Xeon).", "melt, quench and vibrations of the glass with PET-MAD, 6 runs (125 atoms): 2,879 to 2,995 s each on 4 vCPUs (AMD EPYC).", "r²SCAN relaxation of the glass in our DFT code, 6 runs (125 atoms): 216 to 622 s each on 16 vCPUs (Intel Xeon).", "levels of the glass in our DFT code, once with HSE06 and twice with dielectric-dependent PBE0, 6 runs (125 atoms): 297 to 568 s each on 16 vCPUs (Intel Xeon).", "melt and quench of the insulator on the channel with PET-MAD, 10 runs (301 atoms): 1,548 to 1,839 s each on 16 vCPUs (AMD EPYC).", "r²SCAN relaxation of the stack in our DFT code, 10 runs (391 atoms): 313 to 808 s each on 16 vCPUs (Intel Xeon)."]}